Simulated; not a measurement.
{"formula": "LaBS3", "space_group": "P2_1/m", "property": "spin–orbit splittings at the band edges", "method": {"name": "r²SCAN with spin–orbit coupling", "program": "dft", "known_error": "In our tests on 11 semiconductors with no atom heavier than tellurium, r²SCAN's split-off energies were typically 5% under the measured ones (in Carrier and Wei, arXiv:cond-mat/0403409), while its gaps are usually too narrow, and its spin splittings have had only one test against measurement (Sakano et al., arXiv:1205.3005)."}, "notes": ["The bands, and so the gap, were made self-consistent with spin–orbit coupling, with no atom moved.", "The crystal has an inversion, which with time reversal keeps every level twofold, so no band's spins are split.", "Coordinates of k are in the reciprocal axes of the conventional cell.", "The remaining notes are on the crystal's structure and ground state.", "The gap in r²SCAN is typically 20 to 30% too narrow, by our tests."], "caution": "The crystal's structure or ground state is in some doubt; see the notes after the results.", "values": {"r²SCAN_gap_without_the_coupling_eV": 1.7, "r²SCAN_gap_with_the_coupling_eV": 1.7, "valence_top_at": "near k = (0.57, 0, −0.3)", "conduction_bottom_at": "near k = (0.37, 0, −0.58)", "valence_spin_splitting_meV": 0, "valence_spin_splitting_coefficient_α_eV_Å": 0, "conduction_spin_splitting_meV": 0, "conduction_spin_splitting_coefficient_α_eV_Å": 0}, "measured": ["Measured on LaBS3 (Pna21): band gap 3.18 eV.", "Measured on LaBS3 (Pna21): band gap 2.9 eV (powder, diffuse reflectance)."], "structure": {"cell": {"a": 5.377, "b": 6.184, "c": 7.007, "beta": 109.31}, "sites": [["La", "2e", 0.1521, 0.25, 0.2939], ["B", "2e", 0.2138, 0.25, 0.7609], ["S", "2e", 0.9316, 0.25, 0.8481], ["S", "4f", 0.3188, 0.505, 0.6889]], "relaxed_in": "r²SCAN", "starting_structure": "a calculated one from the Alexandria database"}, "ground_state": {"method": "r²SCAN", "program": "dft", "energy_above_hull_meV_per_atom": 66, "magnetic_order": "none"}, "notes_on_the_results": {"notes": ["Without the coupling, neither edge is a threefold level that lies clear of the other bands, so no split-off energy is given.", "The remaining notes are on the crystal's structure and ground state.", "The crystal lies 66 meV per atom above another structure of this formula, one built by analogy with a form of PrBS₃, in space group Pna2_1."]}, "run_times": {"this_property": ["r²SCAN+SOC single point with band energies (10 atoms, 48 k-points, with a search for the band edges over many further k-points): 7 s on 16 vCPUs (AMD EPYC)."]}}